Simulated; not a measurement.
{"formula": "FeAsO", "space_group": "P2_1/c", "property": "magnetic ground state among collinear orders", "method": {"name": "r²SCAN", "program": "dft", "known_error": "On oxides and halides that come out as metals without a U in our tests, it told rightly whether a magnet has a net moment or is an antiferromagnet in 25 of 44, and gave moments to 32 of 38 that have no magnetic order. Its competing phases and elements may have used one too. Put on one zero, their energies agreed within 0.13 meV per atom in nine of ten, but about one magnetic run in fifty ended in another state."}, "notes": ["The moments are spins alone, and a site's is that within a sphere whose radius is about 0.4 of its atom's shortest bond.", "Without a U, r²SCAN can turn an insulating oxide or halide with moments into a metal.", "r²SCAN can give a metal moments that are too large, or that the real one lacks, and can choose the wrong order."], "caution": "Some of these results are doubtful; see the notes after them.", "structure": {"cell": {"a": 5.509, "b": 5.331, "c": 5.503, "beta": 101.26}, "sites": [["Fe", "4e", 0.2069, 0.018, 0.2244], ["As", "4e", 0.342, 0.596, 0.1701], ["O", "4e", 0.1464, 0.1106, 0.8376]], "relaxed_in": "r²SCAN", "starting_structure": "a calculated one from the Alexandria database"}, "values": {"magnetic_order": "antiferromagnetic", "kind_of_order_is_decided_in_this_method": true, "net_moment_μB_per_formula_unit": 0.0, "site_moments_μB": {"Fe": [2.75, -2.75], "O": [0.04, -0.04]}, "list_of_orders": [{"order": "the ground state's order (spins opposed in none of the Fe–Fe pairs at 2.98 Å, all at 3.65 Å and all at 4.04 Å)", "energy_meV_per_magnetic_atom": -38}, {"order": "spins opposed in all of the Fe–Fe pairs at 2.98 Å, half at 3.65 Å and all at 4.04 Å", "energy_meV_per_magnetic_atom": -21}, {"order": "spins opposed in none of the Fe–Fe pairs at 2.98 Å, half at 3.65 Å and all at 4.04 Å", "energy_meV_per_magnetic_atom": -19.8}, {"order": "spins opposed in all of the Fe–Fe pairs at 2.98 Å, none at 3.65 Å and all at 4.04 Å", "energy_meV_per_magnetic_atom": -17.3}, {"order": "parallel spins", "energy_meV_per_magnetic_atom": 0}]}, "ground_state": {"method": "r²SCAN", "program": "dft", "energy_above_hull_meV_per_atom": 405}, "notes_on_the_results": {"notes": ["By their coarse meshes of k-points, the list's energies can be several meV off.", "Spins are parallel out to 3.02 Å, and opposed in all of the Fe–Fe pairs at 3.55 Å and in all at 3.70 Å. The spins form (1 0 −2) layers 1.4 Å apart, two up and two down.", "This is the lowest state found from 19 collinear starts. The list's distances and energies, per Fe, are from rougher runs with fewer k-points, on the structure relaxed from parallel spins. With the two compared states relaxed and with the full k-points, this state lies 57 meV per Fe below parallel spins. The list leaves out further states, from −2.3 up."]}}